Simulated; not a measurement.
{"formula": "Y2GaTe", "space_group": "Cmcm", "property": "orbital make-up of the electronic states", "method": {"name": "r²SCAN+rVV10, with Löwdin's projections of the states", "program": "our DFT code", "known_error": "In our tests on 61 crystals, our DFT code and VASP agreed within 0.05 eV on a centre and 1 point on a share nine times in ten, but another choice of orbitals often changes a share by 10 to 60% of itself, and typically moves a centre by 0.1 eV, or by 0.3 for an early metal's d and 0.7 for a metal's p."}, "notes": ["Our DFT code projects the states on free atoms' orbitals, made orthogonal by Löwdin's method, and our own script averages over energy, so counts and shares are approximate.", "A shell's centre is the mean energy of the middle 80% of its filled states, over all its element's atoms, and its marks are the means around their 10% and 90% points. Its count includes its share of the bonds, so a formally empty shell has one too.", "Energies are from the Fermi level, and states are counted down to −17 eV. A shell may have gaps between its marks, so its centre is a mean and needn't be a level. Weight in a distant band can pull a mark far out, and the centre too.", "Densities of states are of both spins, and are converged to about 5%, except beside narrow peaks and in dips. Those at the Fermi level are averaged over about 0.1 eV, so beside a steep edge they take in its tail.", "The rest of the states lies in shells that aren't named, such as most elements' outer s, or in no orbital, as between the atoms. Most metals' empty p shells aren't projected on, so their neighbours' counts and shares take in part of that weight.", "The d shell of Y is wide enough to take in part of the neighbours' states, so its weight in the filled states and at the Fermi level can be too high.", "These states are calculated without spin–orbit coupling, which would split Te 5p."], "caution": "The crystal's structure or ground state is in some doubt; see the notes after the results.", "structure": {"cell": {"a": 4.343, "b": 23.221, "c": 4.157}, "sites": [["Y", "4c", 0, 0.0613, 0.25], ["Y", "4c", 0, 0.334, 0.25], ["Ga", "4c", 0, 0.4632, 0.25], ["Te", "4c", 0, 0.1941, 0.25]], "relaxed_in": "r²SCAN+rVV10", "starting_structure": "a calculated one from the Alexandria database"}, "values": {"filled_shells": {"Y 4d": {"electrons_per_atom": 2.1, "centre_eV": -2.31, "lower_mark_eV": null, "upper_mark_eV": -0.2}, "Ga 4s": {"electrons_per_atom": 1.1, "centre_eV": -6.19, "lower_mark_eV": -8.0, "upper_mark_eV": -3.5}, "Ga 4p": {"electrons_per_atom": 2.4, "centre_eV": -1.86, "lower_mark_eV": -5.5, "upper_mark_eV": -0.6}, "Te 5s": {"electrons_per_atom": 1.6, "centre_eV": -12.4, "lower_mark_eV": -12.9, "upper_mark_eV": -11.6}, "Te 5p": {"electrons_per_atom": 4.5, "centre_eV": -4.07, "lower_mark_eV": -5.4, "upper_mark_eV": -2.7}}, "states_at_the_fermi_level_per_eV_per_atom": 0.59, "mean_states_per_eV_per_atom_in_ranges_from_the_fermi_level": {"−1.5 to 0 eV": 0.58, "−0.3 to 0 eV": 0.6, "0 to 0.3 eV": 0.49, "0 to 1.5 eV": 0.57}, "shares_at_the_fermi_level_percent": {"Y 4d": 80, "Ga 4p": 10, "Te 5p": 4, "Ga 4s": 1, "the rest": 5}, "states_at_the_fermi_level_per_eV_per_atom_of_its_element": {"Y 4d": 0.95, "Ga 4s": 0.018, "Ga 4p": 0.25, "Te 5s": 0.006, "Te 5p": 0.085}}, "ground_state": {"method": "r²SCAN+rVV10", "program": "our DFT code", "energy_above_hull_meV_per_atom": 3, "magnetic_order": "ferromagnetic", "kind_of_order_is_decided_in_this_method": false}, "notes_on_the_results": {"notes": ["Part of Y 4d lies far down, among the s bands, which pull its lower mark down to −7.1 eV, so that isn't given as a value.", "Within 1.5 eV of the Fermi level the density of states, per eV and atom and averaged over about 0.1 eV, is highest (0.85) at −1.20 eV. It stays above half of that from −1.43 to −0.68 eV. Within 1.5 eV of the Fermi level it is lowest (0.33) at the lower end of that range.", "The remaining notes are on the crystal's structure and ground state.", "DFT often gives a metal weak moments that the real one lacks, so this one's may not be real."]}, "run_times": {"this_property": ["Our DFT code, r²SCAN+rVV10 single point with density of states, 2 runs (8 atoms, 3,600-point k-mesh for the density of states, spin-polarised): 98 s (576 k-points) and 3.1 min (13×13×13 k-mesh) on 16 vCPUs (AMD EPYC)."]}}